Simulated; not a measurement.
{"formula": "Tl2HgSiSe4", "space_group": "I-42m", "property": "Seebeck coefficient against doping and temperature", "of": {"carriers": "electrons"}, "method": {"name": "Boltzmann equation at a constant relaxation time, on r²SCAN's bands with spin–orbit coupling and without rVV10", "program": "The DFT code and BoltzTraP2 26.3.1", "known_error": "In our tests on 18 doped crystals with gaps under 1 eV in r²SCAN, it missed 76 measured coefficients by 24 μV/K in the median, and nine in ten by under 100."}, "notes": ["BoltzTraP2 interpolated the bands from 109 k-points that symmetry leaves distinct, and misses further points near the edges by about 2 meV.", "Each mass is that of one parabolic band with as many electrons and the same conductivity or Seebeck coefficient. Those are of the electrons alone, and count the undoped crystal's own among them.", "The values without an axis are for grains of all orientations side by side.", "While one sign of carrier conducts, the coefficient depends on how the relaxation time changes with energy, and not on its length. The second set of values has scattering in proportion to the density of states, which in doped crystals missed measurements by more, nearly always falling short, and sometimes had the wrong sign.", "Doping only moves the Fermi level in the static crystal's bands, which is crude at 10²¹ per cm³. Phonon drag and polarons are left out, and whether the crystal can be so doped or so heated isn't calculated.", "The remaining notes are on the crystal's structure and ground state.", "Without spin–orbit coupling, a narrow gap in r²SCAN+rVV10 of a compound of Sb, Te, Hg or Tl can be too wide as well as too narrow.", "With spin–orbit coupling a gap in r²SCAN+rVV10 is usually too narrow, so it needn't be nearer the real one than the gap without."], "caution": "Some of these results are doubtful; see the notes after them.", "values": {"net_doping_per_cm3": [1e+18, 1e+19, 1e+20, 1e+21], "seebeck_coefficient_microvolt_per_K": {"300 K": [-430, -239, -95, -23], "600 K": [-537, -341, -166, -45], "900 K": [-525, -400, -213, -66]}, "seebeck_coefficient_with_scattering_by_density_of_states_microvolt_per_K": {"300 K": [-371, -184, -56, 19], "600 K": [-471, -278, -116, 9], "900 K": [-496, -335, -156, -5]}, "seebeck_coefficient_by_axis_microvolt_per_K": {"a": {"300 K": [-423, -232, -90, -31], "600 K": [-529, -334, -162, -57], "900 K": [-470, -397, -214, -80]}, "c": {"300 K": [-435, -245, -99, -17], "600 K": [-543, -347, -169, -36], "900 K": [-572, -402, -212, -55]}}, "conductivity_over_relaxation_time_1e18_per_ohm_m_s": {"300 K": [0.051, 0.51, 5.1, 50], "600 K": [0.051, 0.51, 5.2, 48], "900 K": [0.059, 0.52, 5.2, 45]}, "conductivity_over_relaxation_time_by_axis_1e18_per_ohm_m_s": {"a": {"300 K": [0.037, 0.36, 3.3, 34], "600 K": [0.035, 0.35, 3.4, 34], "900 K": [0.041, 0.34, 3.4, 32]}, "c": {"300 K": [0.079, 0.79, 8.5, 82], "600 K": [0.084, 0.84, 8.8, 78], "900 K": [0.096, 0.87, 8.8, 72]}}, "undoped_seebeck_coefficient_microvolt_per_K": {"600 K": -191, "900 K": -204}, "undoped_seebeck_coefficient_with_scattering_by_density_of_states_microvolt_per_K": {"600 K": -482, "900 K": -372}, "undoped_seebeck_coefficient_by_axis_microvolt_per_K": {"a": {"600 K": 134, "900 K": 13}, "c": {"600 K": -736, "900 K": -505}}, "undoped_conductivity_over_relaxation_time_1e18_per_ohm_m_s": {"600 K": 0.00076, "900 K": 0.026}, "undoped_conductivity_over_relaxation_time_by_axis_1e18_per_ohm_m_s": {"a": {"600 K": 0.00071, "900 K": 0.023}, "c": {"600 K": 0.00085, "900 K": 0.033}}, "undoped_carriers_of_each_sign_per_cm3": {"600 K": 9000000000000000.0, "900 K": 3.3e+17}, "fermi_level_above_the_conduction_band_bottom_eV": {"300 K": [-0.06, 0.0, 0.12, 0.48], "600 K": [-0.18, -0.06, 0.1, 0.46], "900 K": [-0.32, -0.15, 0.06, 0.44]}, "conductivity_mass_in_electron_masses": {"300 K": [0.56, 0.56, 0.56, 0.56], "600 K": [0.55, 0.55, 0.54, 0.58], "900 K": [0.55, 0.55, 0.54, 0.62]}, "seebeck_mass_in_electron_masses": {"300 K": [0.61, 0.62, 0.73, 0.78], "600 K": [0.7, 0.71, 0.76, 0.76], "900 K": [0.75, 0.75, 0.77, 0.76]}, "highest_power_factor_over_relaxation_time_1e10_W_per_m_K2_s": {"300 K": 5.0, "600 K": 16, "900 K": 28}, "doping_at_that_power_factor_per_cm3": {"300 K": 2e+20, "600 K": 2e+20, "900 K": 3e+20}, "seebeck_coefficient_at_that_power_factor_microvolt_per_K": {"300 K": -68, "600 K": -114, "900 K": -136}, "with_a_coefficient_of_at_least_100_microvolt_per_K": {"highest_power_factor_over_relaxation_time_1e10_W_per_m_K2_s": {"300 K": 4.5}, "doping_at_that_power_factor_per_cm3": {"300 K": 9e+19}, "seebeck_coefficient_at_that_power_factor_microvolt_per_K": {"300 K": -100}}, "gap_of_these_bands_eV": 0.91}, "structure": {"cell": {"a": 7.969, "c": 6.744}, "sites": [["Tl", "4c", 0, 0.5, 0], ["Hg", "2a", 0, 0, 0], ["Si", "2b", 0, 0, 0.5], ["Se", "8i", 0.1627, 0.1627, 0.294]], "relaxed_in": "r²SCAN+rVV10", "starting_structure": "a calculated one from the Materials Project"}, "ground_state": {"method": "r²SCAN+rVV10", "program": "dft", "energy_above_hull_meV_per_atom": 0, "magnetic_order": "none"}, "notes_on_the_results": {"notes": ["The undoped crystal's own electrons and holes change the coefficient by 10 μV/K or more up to 10¹⁸ per cm³ at 900 K, and the second set's often at heavier doping and lower temperature too. Those values hang on the gap, and on giving electrons and holes the same relaxation time. r²SCAN usually makes a gap too narrow. HSE06 gives these bands a gap of 1.10 eV.", "The bands have a gap of 0.91 eV, against a gap of 1.14 eV without spin–orbit coupling.", "Within 0.3 eV of their bottom, the conduction bands have minima at the zone-boundary point k = (1, 0, 0) (one valley). Here k is in the reciprocal axes of the conventional cell. Valleys with a barrier of under 15 meV between them count as one.", "The undoped values hang on the gap, and the coefficient above all on the assumption that electrons and holes have the same relaxation time. At 600 K they hold only for a perfect crystal, since a real one's defects can outnumber so few carriers. At 300 K the gap is too wide for the sums to give them.", "The highest power factor is sought among the dopings of 10¹⁷ to 10²¹ per cm³ that give the coefficient the carriers' own sign, and leave the Fermi level within 0.5 eV of the gap. At 300 K its coefficient is under 100 μV/K in size, so the carriers' own conduction of heat would leave a poor thermoelectric."]}, "run_times": {"this_property": ["r²SCAN single point, 2 runs (8 atoms): 7 s (45 k-points) and 18 s (192 k-points) on 4 vCPUs (AMD EPYC).", "r²SCAN single point with band energies, 2 runs (8 atoms, 45 k-points): 10 s (bands at 10 k-points) and 16 s (bands at 36 k-points) on 4 vCPUs (AMD EPYC).", "r²SCAN+SOC single point with band energies, 3 runs (8 atoms, 45 k-points): from 15 s (bands at 27 k-points) to 20 s (bands at 58 k-points) on 16 vCPUs (AMD EPYC), summing to 53 s.", "BoltzTraP2, band interpolation and Boltzmann transport (8 atoms, 12 bands, 109 irreducible k-points): 6 s on 4 vCPUs (AMD EPYC).", "BoltzTraP2, band interpolation and search for valleys (8 atoms, 12 bands, 109 irreducible k-points): 2 s on 4 vCPUs (AMD EPYC).", "Together these used 18 vCPU-minutes."]}}